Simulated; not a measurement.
{"material": "amorphous Ge₃₄Te₄₅S₂₁", "family": "selector and phase-change alloys", "design": {"base": "Te", "second": "Ge", "second_percent": 34, "third": "S", "third_percent": 21, "fourth": null, "fourth_percent": 0}, "nominal_atomic_percent": {"Ge": 34.0, "S": 21.0, "Te": 45.0}, "method": "One cell of this glass, which learned potentials quenched from the melt and DFT then relaxed. One cell's values scatter about the glass's. The melts were cooled under a load, which was chosen to bring six trial glasses near their measured densities. So fast a quench leaves more disorder than a real glass has, and the composition may really crystallise or unmix. VASP then calculated the cells in r²SCAN+rVV10 at one k-point, without spin. A cell counts as relaxed if no force is over 0.15 eV/Å. A learned potential proposes how the ions follow a strain or a field, and directions in which it slides are pinned. That can leave one cell's modulus a fifth too high. The moduli are Voigt's averages, an upper bound. Neighbours are counted within 0.4 Å of the sum of their covalent radii but not across four-membered rings, and their means are over the atoms. The mean bond length averages each kind of bond's median. The formation energy is from the elements' crystals and molecules, whose runs had their own cutoff and k-meshes, with no correction. The electrons' responses are plain r²SCAN's. The spectrum is of independent electrons on a finer mesh, with the empty bands raised by HSE06's shift. Tauc's line is fitted where α is 100,000 to 400,000 per cm. The index is at 1550 nm, from that spectrum alone. The index leaves out the defects' absorption, below the Tauc gap or under 0.25 eV in r²SCAN. A nearly gapless cell's index can be a fifth from the others'.", "check_against_measurements": {"summary": "Against measurements on chalcogenide films and glasses, this method's mean error, and its root-mean-square error in a change, were: density 3% low and 4% (32 cases, and 1 with no value); Young's modulus 14% low and 20% (32 cases); index 7% high and 11% (18 cases); dielectric constant κ 4% high and 24% (8 cases, and 2 with no value); Tauc gap 22% low and 29% (27 cases). Over amorphous materials of all sorts, they were 1% high and 2% for 50 bond lengths, and 1% high and 13% for 53 coordination numbers. Between like materials the Tauc gap did no better than predicting no change. There were too few cases to judge dielectric constant κ. No formation energy or thermal conductivity was compared.", "properties": {"density": {"bar": "met", "least_change_taken_as_resolved": "10%"}, "Young's modulus": {"bar": "missed, with an error in a change of 20%, against a bar of 13% and 44% for predicting no change", "least_change_taken_as_resolved": "22%"}, "refractive index": {"bar": "missed, with an error in a change of 11%, against a bar of 3.5% and 22% for predicting no change", "least_change_taken_as_resolved": "13%"}, "mean bond length": {"bar": "missed, with an error in a change of 2.7% among films, against a bar of 2% and 22% for predicting no change", "least_change_taken_as_resolved": "4%"}, "mean coordination number": {"bar": "missed, with an error in a change of 13% (15% among films), against a bar of 10% and 69% for predicting no change", "least_change_taken_as_resolved": "17%"}}, "failed": {"Tauc gap, between like materials": "an error in a change of 29%, against a bar of 9% and 24% for predicting no change"}}, "atoms_in_the_cell": {"Ge": 34, "S": 21, "Te": 45}, "density_g_per_cm3": 4.674, "youngs_modulus_gpa": 20.64, "mean_coordination": 2.76, "mean_bond_length_angstrom": 2.531, "formation_energy_ev_per_atom": -0.023, "bulk_modulus_gpa": 14.708, "shear_modulus_gpa": 8.151, "failures": [], "structure_from_the_learned_potential": {"cubic_cell_side_angstrom": 14.656, "positions_angstrom": {"Ge": [[3.96, 5.422, 10.862], [8.43, 1.597, 0.051], [8.603, 13.129, 12.42], [2.136, 12.909, 12.797], [11.82, 6.712, 2.713], [11.507, 0.19, 7.356], [14.342, 2.122, 8.103], [9.255, 0.45, 9.82], [4.52, 10.852, 2.966], [10.177, 8.947, 4.659], [10.343, 3.407, 12.03], [4.909, 4.114, 4.783], [10.854, 6.888, 7.709], [1.616, 1.914, 12.763], [6.483, 7.706, 11.441], [0.323, 4.704, 2.675], [7.235, 6.841, 8.546], [4.556, 0.053, 2.313], [1.914, 1.592, 10.225], [3.594, 2.67, 7.685], [13.229, 6.863, 4.663], [7.817, 7.959, 4.84], [2.869, 12.344, 0.455], [7.383, 5.9, 6.221], [0.982, 8.296, 10.033], [7.412, 4.992, 13.595], [7.458, 13.637, 4.68], [2.155, 10.424, 10.454], [8.204, 9.912, 11.104], [3.115, 1.995, 1.434], [5.497, 11.552, 11.515], [9.72, 4.843, 0.948], [0.746, 10.224, 7.308], [6.946, 2.108, 7.438]], "S": [[3.193, 10.26, 1.247], [9.206, 13.997, 14.321], [14.584, 0.662, 9.776], [0.712, 14.591, 13.259], [3.564, 2.244, 13.883], [8.846, 2.316, 8.598], [7.537, 4.353, 1.115], [4.928, 6.031, 5.799], [12.033, 8.206, 6.081], [5.517, 3.51, 8.469], [0.712, 11.73, 11.557], [10.146, 5.269, 3.081], [3.323, 0.702, 8.637], [9.823, 5.314, 6.641], [3.426, 2.581, 5.462], [4.871, 13.399, 0.54], [6.692, 11.019, 9.706], [7.201, 11.4, 13.028], [7.455, 14.483, 11.052], [10.962, 8.794, 2.538], [7.842, 5.972, 10.503]], "Te": [[4.801, 7.598, 9.284], [0.395, 8.374, 3.481], [11.285, 0.981, 11.25], [10.861, 10.528, 13.734], [6.886, 0.994, 2.853], [1.129, 7.673, 7.521], [7.015, 10.664, 2.174], [14.428, 3.565, 12.746], [3.947, 13.063, 4.248], [5.119, 6.233, 13.328], [2.415, 6.293, 2.956], [0.617, 2.172, 2.028], [1.697, 6.599, 11.81], [6.357, 9.73, 6.127], [0.187, 10.861, 4.874], [10.524, 11.759, 11.138], [9.105, 8.799, 8.283], [12.565, 5.877, 9.376], [7.458, 3.442, 5.103], [11.262, 12.061, 2.713], [10.985, 2.754, 14.653], [4.214, 13.793, 11.478], [13.419, 13.306, 6.227], [1.589, 3.95, 8.863], [9.521, 6.594, 13.673], [12.092, 3.372, 7.994], [2.857, 11.495, 8.217], [3.983, 9.192, 4.864], [7.602, 2.777, 12.255], [9.788, 0.626, 5.224], [13.395, 5.868, 0.848], [13.124, 8.847, 10.489], [10.216, 11.434, 5.294], [9.746, 13.036, 8.35], [12.269, 12.782, 14.432], [13.263, 11.022, 8.664], [6.107, 14.435, 6.914], [14.371, 11.163, 0.588], [3.863, 9.729, 12.307], [4.407, 4.181, 2.185], [11.12, 0.194, 2.899], [7.034, 7.937, 2.361], [13.878, 4.411, 5.074], [0.214, 0.988, 5.807], [0.929, 13.147, 2.052]]}}, "structure_relaxed_by_dft": {"cubic_cell_side_angstrom": 14.669, "positions_angstrom": {"Ge": [[4.007, 5.513, 10.91], [8.718, 1.505, 0.227], [8.602, 13.122, 12.429], [2.104, 12.927, 12.896], [12.017, 6.864, 2.679], [11.297, 0.405, 7.344], [14.447, 2.107, 8.149], [9.153, 0.503, 9.829], [4.443, 10.932, 3.095], [10.209, 8.995, 4.621], [10.208, 3.478, 11.991], [4.897, 4.05, 4.625], [10.865, 6.839, 7.683], [1.613, 1.883, 12.714], [6.604, 7.613, 11.481], [0.213, 4.7, 2.615], [7.194, 6.725, 8.498], [4.402, 0.035, 2.327], [2.025, 1.415, 10.218], [3.588, 2.674, 7.644], [13.346, 6.84, 4.705], [7.869, 7.98, 4.804], [2.735, 12.2, 0.515], [7.33, 5.904, 6.114], [0.978, 8.321, 10.057], [7.384, 4.967, 13.755], [7.587, 13.676, 4.604], [2.095, 10.472, 10.535], [8.182, 9.966, 11.119], [3.042, 1.977, 1.38], [5.462, 11.626, 11.521], [9.853, 4.935, 0.91], [0.805, 10.361, 7.296], [6.953, 2.161, 7.408]], "S": [[3.145, 10.164, 1.398], [9.347, 13.945, 14.315], [0.002, 0.526, 9.719], [0.737, 14.642, 13.456], [3.537, 2.272, 13.83], [8.756, 2.43, 8.708], [7.687, 4.403, 1.26], [4.955, 6.019, 5.603], [12.003, 8.174, 6.055], [5.498, 3.577, 8.386], [0.667, 11.826, 11.616], [10.347, 5.386, 3.025], [3.442, 0.66, 8.544], [9.814, 5.241, 6.67], [3.393, 2.568, 5.409], [4.721, 13.306, 0.613], [6.672, 11.114, 9.719], [7.166, 11.414, 13.049], [7.403, 14.518, 11.138], [11.059, 8.898, 2.512], [7.741, 5.787, 10.452]], "Te": [[4.878, 7.713, 9.33], [0.725, 8.313, 3.94], [11.25, 1.077, 11.173], [10.672, 10.35, 13.626], [6.777, 0.959, 2.748], [1.169, 7.773, 7.529], [6.928, 10.781, 2.245], [14.462, 3.552, 12.511], [3.678, 13.15, 4.27], [5.11, 6.223, 13.444], [2.314, 6.142, 2.959], [0.53, 2.15, 1.968], [1.779, 6.734, 11.912], [6.472, 9.749, 6.182], [0.364, 11.185, 4.938], [10.482, 11.792, 11.065], [9.091, 8.69, 8.301], [12.6, 5.911, 9.38], [7.471, 3.419, 5.04], [11.384, 12.116, 2.682], [11.203, 2.935, 14.525], [4.201, 13.892, 11.642], [13.235, 13.466, 6.448], [1.674, 3.882, 9.047], [9.511, 6.601, 13.595], [12.199, 3.373, 7.955], [2.893, 11.572, 8.351], [3.99, 9.331, 5.076], [7.525, 2.676, 12.529], [9.8, 0.697, 5.016], [13.514, 6.115, 0.729], [13.113, 8.848, 10.501], [10.304, 11.482, 5.316], [9.65, 13.12, 8.336], [12.428, 12.324, 14.409], [13.351, 11.088, 8.758], [6.185, 14.479, 6.825], [14.383, 10.6, 0.728], [3.875, 9.772, 12.344], [4.549, 4.002, 2.009], [11.205, 0.247, 2.69], [7.017, 8.066, 2.326], [13.668, 4.271, 4.995], [0.149, 0.978, 5.819], [0.646, 12.879, 1.988]]}}, "run_times": ["melt and quench on a learned NEP in LAMMPS, and an anneal on PET-MAD-S 1.6, 6 runs (100 atoms): 1,249 to 1,639 s each on 4 vCPUs (AMD EPYC).", "r²SCAN+rVV10 relaxation in VASP, 6 runs (100 atoms): 633 to 3,570 s each on 16 vCPUs (AMD EPYC).", "r²SCAN response to a field in VASP, 4 runs (100 atoms): 1,752 to 4,206 s each on 16 vCPUs (AMD EPYC, Intel Xeon).", "r²SCAN+rVV10 force constants in VASP, 4 runs (100 atoms): 494 to 887 s each on 16 vCPUs (AMD EPYC, Intel Xeon).", "r²SCAN+rVV10 elastic constants in VASP, 6 runs (100 atoms): 910 to 1,746 s each on 16 vCPUs (AMD EPYC, Intel Xeon).", "HSE06 levels in VASP, 4 runs (100 atoms): 192 to 328 s each on 16 vCPUs (AMD EPYC, Intel Xeon).", "r²SCAN optical spectrum in VASP, 4 runs (100 atoms): 498 to 1,010 s each on 16 vCPUs (AMD EPYC, Intel Xeon)."]}